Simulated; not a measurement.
{"formula": "Ca3BN3", "space_group": "P6_3/m", "property": "spin–orbit splittings at the band edges", "method": {"name": "r²SCAN with spin–orbit coupling", "program": "dft", "known_error": "In our tests on 11 semiconductors with no atom heavier than tellurium, r²SCAN's split-off energies were typically 5% under the measured ones (in Carrier and Wei, arXiv:cond-mat/0403409), while its gaps are usually too narrow, and its spin splittings have had only one test against measurement (Sakano et al., arXiv:1205.3005)."}, "notes": ["The bands, and so the gap, were made self-consistent with spin–orbit coupling, with no atom moved.", "The crystal has an inversion, which with time reversal keeps every level twofold, so no band's spins are split.", "The remaining notes are on the crystal's structure and ground state.", "The gap in r²SCAN is typically 20 to 30% too narrow, by our tests."], "caution": "The crystal's structure or ground state is in some doubt; see the notes after the results.", "structure": {"cell": {"a": 6.781, "c": 4.948}, "sites": [["Ca", "6h", 0.3658, 0.0769, 0.25], ["B", "2c", "1/3", "2/3", 0.25], ["N", "6h", 0.1216, 0.6915, 0.25]], "relaxed_in": "r²SCAN", "starting_structure": "a calculated one from the Alexandria database"}, "values": {"r²SCAN_gap_without_the_coupling_eV": 1.6, "r²SCAN_gap_with_the_coupling_eV": 1.6, "valence_top_at": "Γ", "conduction_bottom_at": "Γ", "valence_spin_splitting_meV": 0, "valence_spin_splitting_coefficient_α_eV_Å": 0, "conduction_spin_splitting_meV": 0, "conduction_spin_splitting_coefficient_α_eV_Å": 0}, "ground_state": {"method": "r²SCAN", "program": "dft", "energy_above_hull_meV_per_atom": 78, "magnetic_order": "none"}, "notes_on_the_results": {"notes": ["Without the coupling, neither edge is a threefold level that lies clear of the other bands, so no split-off energy is given.", "The remaining notes are on the crystal's structure and ground state.", "The crystal lies 78 meV per atom above another structure of this formula, a measured one (COD 1511018) in space group P4/mmm."]}, "run_times": {"this_property": ["r²SCAN+SOC single point with band energies (14 atoms, 80 k-points, with a search for the band edges over many further k-points): 8 s on 16 vCPUs (AMD EPYC)."]}}